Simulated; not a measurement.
{"series": "Permittivity and gap: perovskite SrTiO₃ with 1 Ba for Sr in 4 formula units, as a (001) film clamped to the lattice of an electrode", "what_changes": "the electrode", "about": "These values are gathered from the members' own records, and the series may have further members that aren't given here. A pair of members is compared in the methods that have both. The methods disagree on it if two put it in opposite orders, each by more than any stated margin, and it's otherwise too close to tell if one is within that margin. Signs are counted likewise. A percentage is null where the mean size is within the margin. Agreement between methods doesn't show that they're right.", "quantities": [{"quantity": "1000 over the static permittivity normal to the film", "methods_and_checks": ["DFT in VASP at 0 K, in small ordered cells, from structures that the learned potential PET-MAD proposed. Each functional has its own relaxations. A ferroelectric cell's permittivity is that of one frozen domain. So a dopant or strain that makes it more polar can lower it here, and yet raise it at room temperature, by bringing the Curie point nearer. No such permittivity has a check against measurements. Of the checks against measurements that bear on such cells, r²SCAN+rVV10 passed 2 and missed 4, as the members' records say. It missed the check of changes with doping and alloying. A doped cell is one arrangement in one shape of cell, either of which can decide the sign of a change. Undoped SrTiO₃ is slightly ferroelectric here in r²SCAN+rVV10 and PBEsol, but not in the LDA, so a change that undoes this can raise its permittivity. The real crystal isn't polar even when cold, because of its ions' quantum motion, which is left out here."], "members": [{"member": "LaNiO₃", "note": "By formal charges, its ions' shifts give a polarisation in µC/cm² of 27.4 in r²SCAN+rVV10, 27.8 in PBEsol and 22.8 in the LDA. Its own record lists a doubt.", "r²SCAN+rVV10": 29.0, "PBEsol": 28.8, "LDA": 26.9}, {"member": "SrMoO₃", "note": "By formal charges, its ions' shifts give a polarisation in µC/cm² of 19.6 in r²SCAN+rVV10, 20.7 in PBEsol and 17.8 in the LDA. Its own record lists a doubt.", "r²SCAN+rVV10": 4.2, "PBEsol": 3.4, "LDA": 5.8}, {"member": "SrRuO₃", "note": "By formal charges, its ions' shifts give a polarisation in µC/cm² of 13.4 in r²SCAN+rVV10, 15.8 in PBEsol and 9.9 in the LDA. Its own record lists a doubt.", "r²SCAN+rVV10": 10.4, "PBEsol": 11.8, "LDA": 6.3}, {"member": "SrVO₃", "note": "By formal charges, its ions' shifts give a polarisation in µC/cm² of 25.7 in r²SCAN+rVV10, 25.9 in PBEsol and 20.5 in the LDA. Its own record lists a doubt.", "r²SCAN+rVV10": 26.3, "PBEsol": 25.7, "LDA": 22.9}], "agreement": {"margin": 0.4, "all methods": {"on_each_member's_sign": {"agree": 4, "disagree": 0}, "on_each_pair's_order": {"agree": 6, "disagree": 0}}, "PBEsol against r²SCAN+rVV10": {"on_each_member's_sign": {"agree": 4, "disagree": 0}, "on_each_pair's_order": {"agree": 6, "disagree": 0}, "mean_difference": -0.05, "mean_absolute_difference_as_percent_of_the_mean_size": 4.3, "mean_absolute_difference_in_changes_between_members_as_percent_of_their_mean_size": 7.8}, "LDA against r²SCAN+rVV10": {"on_each_member's_sign": {"agree": 4, "disagree": 0}, "on_each_pair's_order": {"agree": 6, "disagree": 0}, "mean_difference": -2.0, "mean_absolute_difference_as_percent_of_the_mean_size": 16.0, "mean_absolute_difference_in_changes_between_members_as_percent_of_their_mean_size": 20.4}}}, {"quantity": "1000 over the mean static permittivity", "methods_and_checks": ["DFT in VASP at 0 K, in small ordered cells, from structures that the learned potential PET-MAD proposed. Each functional has its own relaxations. A ferroelectric cell's permittivity is that of one frozen domain. So a dopant or strain that makes it more polar can lower it here, and yet raise it at room temperature, by bringing the Curie point nearer. No such permittivity has a check against measurements. Of the checks against measurements that bear on such cells, r²SCAN+rVV10 passed 2 and missed 4, as the members' records say. It missed the check of changes with doping and alloying. A doped cell is one arrangement in one shape of cell, either of which can decide the sign of a change. Undoped SrTiO₃ is slightly ferroelectric here in r²SCAN+rVV10 and PBEsol, but not in the LDA, so a change that undoes this can raise its permittivity. The real crystal isn't polar even when cold, because of its ions' quantum motion, which is left out here."], "members": [{"member": "LaNiO₃", "note": "By formal charges, its ions' shifts give a polarisation in µC/cm² of 27.4 in r²SCAN+rVV10, 27.8 in PBEsol and 22.8 in the LDA. Its own record lists a doubt.", "r²SCAN+rVV10": 17.4, "PBEsol": 15.5, "LDA": 17.6}, {"member": "SrMoO₃", "note": "By formal charges, its ions' shifts give a polarisation in µC/cm² of 19.6 in r²SCAN+rVV10, 20.7 in PBEsol and 17.8 in the LDA. Its own record lists a doubt.", "r²SCAN+rVV10": 7.6, "PBEsol": 6.5, "LDA": 7.6}, {"member": "SrRuO₃", "note": "By formal charges, its ions' shifts give a polarisation in µC/cm² of 13.4 in r²SCAN+rVV10, 15.8 in PBEsol and 9.9 in the LDA. In the LDA a direction is too flat to resolve, so the value may be as low as 0. Its own record lists a doubt.", "r²SCAN+rVV10": 1.3, "PBEsol": 1.7, "LDA": 1.7}, {"member": "SrVO₃", "note": "By formal charges, its ions' shifts give a polarisation in µC/cm² of 25.7 in r²SCAN+rVV10, 25.9 in PBEsol and 20.5 in the LDA. Its own record lists a doubt.", "r²SCAN+rVV10": 15.7, "PBEsol": 13.6, "LDA": 15.2}], "agreement": {"margin": 0.4, "all methods": {"on_each_member's_sign": {"agree": 4, "disagree": 0}, "on_each_pair's_order": {"agree": 6, "disagree": 0}}, "PBEsol against r²SCAN+rVV10": {"on_each_member's_sign": {"agree": 4, "disagree": 0}, "on_each_pair's_order": {"agree": 6, "disagree": 0}, "mean_difference": -1.17, "mean_absolute_difference_as_percent_of_the_mean_size": 13.1, "mean_absolute_difference_in_changes_between_members_as_percent_of_their_mean_size": 14.7}, "LDA against r²SCAN+rVV10": {"on_each_member's_sign": {"agree": 4, "disagree": 0}, "on_each_pair's_order": {"agree": 6, "disagree": 0}, "mean_difference": 0.025, "mean_absolute_difference_as_percent_of_the_mean_size": 2.6, "mean_absolute_difference_in_changes_between_members_as_percent_of_their_mean_size": 5.1}}}, {"quantity": "the permittivity between fields of ±1 MV/cm normal to the film", "methods_and_checks": ["DFT in VASP at 0 K, in small ordered cells, from structures that the learned potential PET-MAD proposed. Each functional has its own relaxations. Of the checks against measurements that bear on such cells, r²SCAN+rVV10 passed none and missed 1, as the members' records say. A doped cell is one arrangement in one shape of cell, either of which can decide the sign of a change."], "members": [{"member": "LaNiO₃", "note": "Its own record lists a doubt.", "r²SCAN+rVV10": 34.5, "PBEsol": 35.1, "LDA": 37.4}, {"member": "SrMoO₃", "note": "Its own record lists a doubt.", "r²SCAN+rVV10": 159.0, "PBEsol": 173.0, "LDA": 141.0}, {"member": "SrRuO₃", "note": "The field switches it in every functional. Its own record lists a doubt.", "r²SCAN+rVV10": 295.0, "PBEsol": 322.0, "LDA": 269.0}, {"member": "SrVO₃", "note": "Its own record lists a doubt.", "r²SCAN+rVV10": 38.4, "PBEsol": 39.4, "LDA": 44.8}], "agreement": {"margin": 8.1, "all methods": {"on_each_member's_sign": {"agree": 4, "disagree": 0}, "on_each_pair's_order": {"agree": 5, "disagree": 0, "too_close_to_tell": 1}}, "PBEsol against r²SCAN+rVV10": {"on_each_member's_sign": {"agree": 4, "disagree": 0}, "on_each_pair's_order": {"agree": 5, "disagree": 0, "too_close_to_tell": 1}, "mean_difference": 10.7, "mean_absolute_difference_as_percent_of_the_mean_size": 8.1, "mean_absolute_difference_in_changes_between_members_as_percent_of_their_mean_size": 10.2}, "LDA against r²SCAN+rVV10": {"on_each_member's_sign": {"agree": 4, "disagree": 0}, "on_each_pair's_order": {"agree": 5, "disagree": 0, "too_close_to_tell": 1}, "mean_difference": -8.68, "mean_absolute_difference_as_percent_of_the_mean_size": 10.1, "mean_absolute_difference_in_changes_between_members_as_percent_of_their_mean_size": 13.1}}}, {"quantity": "the gap, in eV", "methods_and_checks": ["DFT in VASP at 0 K, in small ordered cells, from structures that the learned potential PET-MAD proposed. Each functional has its own relaxations, but for the hybrids and any G₀W₀, which are on the r²SCAN+rVV10 structures. Of the checks against measurements that bear on such cells, HSE06 passed 1 and missed none, as the members' records say. A doped cell is one arrangement in one shape of cell, either of which can decide the sign of a change."], "members": [{"member": "LaNiO₃", "note": "Its own record lists a doubt.", "r²SCAN+rVV10": 2.47, "PBEsol": 2.1, "LDA": 2.13, "HSE06": 3.61, "dielectric-dependent hybrid": 3.62}, {"member": "SrMoO₃", "note": "Its own record lists a doubt.", "r²SCAN+rVV10": 2.44, "PBEsol": 2.04, "LDA": 1.98, "HSE06": 3.55, "dielectric-dependent hybrid": 3.53}, {"member": "SrRuO₃", "note": "Its own record lists a doubt.", "r²SCAN+rVV10": 2.29, "PBEsol": 1.89, "LDA": 1.84, "HSE06": 3.4, "dielectric-dependent hybrid": 3.32}, {"member": "SrVO₃", "note": "Its own record lists a doubt.", "r²SCAN+rVV10": 2.43, "PBEsol": 2.06, "LDA": 2.09, "HSE06": 3.57, "dielectric-dependent hybrid": 3.57}], "agreement": {"margin": 0.02, "all methods": {"on_each_member's_sign": {"agree": 4, "disagree": 0}, "on_each_pair's_order": {"agree": 5, "disagree": 0, "too_close_to_tell": 1}}, "PBEsol against r²SCAN+rVV10": {"on_each_member's_sign": {"agree": 4, "disagree": 0}, "on_each_pair's_order": {"agree": 5, "disagree": 0, "too_close_to_tell": 1}, "mean_difference": -0.385, "mean_absolute_difference_as_percent_of_the_mean_size": 16.0, "mean_absolute_difference_in_changes_between_members_as_percent_of_their_mean_size": 21.8}, "LDA against r²SCAN+rVV10": {"on_each_member's_sign": {"agree": 4, "disagree": 0}, "on_each_pair's_order": {"agree": 5, "disagree": 0, "too_close_to_tell": 1}, "mean_difference": -0.398, "mean_absolute_difference_as_percent_of_the_mean_size": 16.5, "mean_absolute_difference_in_changes_between_members_as_percent_of_their_mean_size": 85.5}, "HSE06 against r²SCAN+rVV10": {"on_each_member's_sign": {"agree": 4, "disagree": 0}, "on_each_pair's_order": {"agree": 5, "disagree": 0, "too_close_to_tell": 1}, "mean_difference": 1.12, "mean_absolute_difference_as_percent_of_the_mean_size": 46.7, "mean_absolute_difference_in_changes_between_members_as_percent_of_their_mean_size": 21.8}, "dielectric-dependent hybrid against r²SCAN+rVV10": {"on_each_member's_sign": {"agree": 4, "disagree": 0}, "on_each_pair's_order": {"agree": 5, "disagree": 0, "too_close_to_tell": 1}, "mean_difference": 1.1, "mean_absolute_difference_as_percent_of_the_mean_size": 45.8, "mean_absolute_difference_in_changes_between_members_as_percent_of_their_mean_size": 74.5}}}]}